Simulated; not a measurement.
{"formula": "Ca3Sn2O7", "space_group": "Cmcm", "property": "Seebeck coefficient against doping and temperature", "of": {"carriers": "electrons"}, "method": {"name": "Boltzmann equation at a constant relaxation time, on HSE06's bands with spin–orbit coupling", "program": "The DFT code and BoltzTraP2 26.3.1", "known_error": "In our only tests with gaps over 1 eV in r²SCAN, on three oxides and TiCoSb, whose gaps reach 2.2 eV, it fell short of all 14 measured coefficients, typically by a third. Our tests had bands that were fitted to HSE06's levels at fewer k-points. Our checks add no k-points between the lines that a note describes, so a value can occasionally be off by several times what they show, above all where many bands cross near an edge, as in a supercell."}, "notes": ["Each mass is that of one parabolic band with as many electrons and the same conductivity or Seebeck coefficient.", "The values without an axis are for grains of all orientations side by side.", "While one sign of carrier conducts, the coefficient depends on how the relaxation time changes with energy, and not on its length. The second set of values has scattering in proportion to the density of states, which in doped crystals missed measurements by more, nearly always falling short, and sometimes had the wrong sign.", "The highest power factor is sought among the dopings of 10¹⁷ to 10²¹ per cm³ that give the coefficient the carriers' own sign, and leave the Fermi level within 0.5 eV of the gap.", "Doping only moves the Fermi level in the static crystal's bands, which is crude at 10²¹ per cm³. Phonon drag and polarons are left out, and whether the crystal can be so doped or so heated isn't calculated.", "The remaining notes are on the crystal's structure and ground state.", "The gap in r²SCAN is typically 20 to 30% too narrow, by our tests."], "caution": "Some of these results are doubtful; see the notes after them.", "structure": {"cell": {"a": 19.688, "b": 5.682, "c": 5.629}, "sites": [["Ca", "4c", 0, 0.2271, 0.25], ["Ca", "8g", 0.1911, 0.2401, 0.25], ["Sn", "8g", 0.1005, 0.7465, 0.25], ["O", "4c", 0, 0.6396, 0.25], ["O", "8e", 0.0765, 0, 0], ["O", "8e", 0.3753, 0, 0], ["O", "8g", 0.2002, 0.8415, 0.25]], "relaxed_in": "r²SCAN", "starting_structure": "a guess, made by putting other elements into another crystal's structure, and relaxing or resizing it with learned potentials"}, "values": {"net_doping_per_cm3": [1e+18, 1e+19, 1e+20, 1e+21], "seebeck_coefficient_microvolt_per_K": {"300 K": [-382, -193, -59, null], "600 K": [-472, -278, -110, null], "900 K": [-526, -330, -150, null]}, "seebeck_coefficient_with_scattering_by_density_of_states_microvolt_per_K": {"300 K": [-336, -152, -34, null], "600 K": [-423, -229, -70, null], "900 K": [-473, -278, -102, null]}, "seebeck_coefficient_by_axis_microvolt_per_K": {"a": {"300 K": [-379, -190, -54, null], "600 K": [-464, -269, -96, null], "900 K": [-509, -312, -125, null]}, "b": {"300 K": [-383, -194, -61, null], "600 K": [-475, -281, -114, null], "900 K": [-532, -336, -157, null]}, "c": {"300 K": [-383, -194, -61, null], "600 K": [-475, -281, -114, null], "900 K": [-532, -336, -157, null]}}, "conductivity_over_relaxation_time_1e18_per_ohm_m_s": {"300 K": [0.067, 0.66, 6.2, null], "600 K": [0.064, 0.64, 6.0, null], "900 K": [0.061, 0.61, 5.8, null]}, "conductivity_over_relaxation_time_by_axis_1e18_per_ohm_m_s": {"a": {"300 K": [0.053, 0.52, 4.5, null], "600 K": [0.049, 0.48, 4.2, null], "900 K": [0.044, 0.43, 3.8, null]}, "b": {"300 K": [0.067, 0.67, 6.4, null], "600 K": [0.066, 0.65, 6.3, null], "900 K": [0.064, 0.64, 6.2, null]}, "c": {"300 K": [0.08, 0.79, 7.5, null], "600 K": [0.077, 0.77, 7.4, null], "900 K": [0.075, 0.75, 7.3, null]}}, "fermi_level_above_the_conduction_band_bottom_eV": {"300 K": [-0.05, 0.02, 0.18, null], "600 K": [-0.15, -0.03, 0.16, null], "900 K": [-0.28, -0.1, 0.14, null]}, "conductivity_mass_in_electron_masses": {"300 K": [0.42, 0.43, 0.46, null], "600 K": [0.44, 0.44, 0.47, null], "900 K": [0.46, 0.46, 0.49, null]}, "seebeck_mass_in_electron_masses": {"300 K": [0.42, 0.42, 0.43, null], "600 K": [0.42, 0.43, 0.44, null], "900 K": [0.43, 0.43, 0.44, null]}, "highest_power_factor_over_relaxation_time_1e10_W_per_m_K2_s": {"300 K": 2.7, "600 K": 7.4, "900 K": 13}, "doping_at_that_power_factor_per_cm3": {"300 K": 2e+19, "600 K": 7e+19, "900 K": 1e+20}, "seebeck_coefficient_at_that_power_factor_microvolt_per_K": {"300 K": -133, "600 K": -133, "900 K": -142}, "gap_of_these_bands_eV": 4.24}, "ground_state": {"method": "r²SCAN", "program": "dft", "energy_above_hull_meV_per_atom": 58, "magnetic_order": "none"}, "notes_on_the_results": {"notes": ["HSE06's levels were calculated at every k-point. A rough fit to them, from r²SCAN's bands, served only to choose the first of those k-points.", "The bands have a gap of 4.24 eV, against a gap of 3.34 eV in r²SCAN with spin–orbit coupling.", "Within 0.3 eV of their bottom, the conduction bands have minima at Γ (one valley).", "The sums count the calculated bands' states within 1.2 eV of the band edges, with BoltzTraP2's limit on the Fermi function's argument (fd._FD_XMAX) set to 60. For the second set, our script finds the mean squared velocity at each energy in bins of 0.005 meV, on up to eight randomly shifted k-meshes.", "BoltzTraP2 interpolated the bands from 448 k-points that symmetry leaves distinct, and misses further points near the edges by about 1 meV. The crystal's lattice planes lie up to 9.8 Å apart, so each k-point near a band edge was put on a line of 16 across the zone, at right angles to those planes. As a check, the sums were repeated with lines of half as many, and with a Fourier series that is smoother from one line to the next, each time with other random shifts. That changes the given tables of Seebeck coefficients and conductivities by 1% or less, with a coefficient's size taken as at least 86 μV/K and at most 500.", "A null Seebeck coefficient at one doping is where the Fermi level would lie over 0.5 eV beyond the gap, which wasn't calculated.", "The remaining notes are on the crystal's structure and ground state.", "Another structure of this formula, one from the Materials Project in space group Cmc2_1, lies 33 meV per atom below the crystal."]}, "run_times": {"this_property": ["r²SCAN+SOC single point with band energies, 4 runs (24 atoms, 32 k-points): from 17 s (bands at 6 k-points) to 60 s (bands at 61 k-points) on 16 vCPUs, summing to 2.5 min.", "Gaussian-process model of a hybrid's correction to the bands, 4 runs: 1 to 2 s each on 4 vCPUs (AMD EPYC), summing to 7 s.", "HSE06+SOC single point with band energies, 6 runs (24 atoms, 15 k-points, light settings): from 47 s (bands at 6 k-points) to 92 s (bands at 9 k-points) on 32 vCPUs (AMD EPYC), summing to 6.0 min.", "HSE06+SOC single point with band energies, 11 runs (24 atoms, 15 k-points, light settings): from 7.5 min to 34 min (both of those: bands at 44 k-points) on 32 vCPUs (Intel Xeon), summing to 2.7 h.", "BoltzTraP2, band interpolation and Boltzmann transport, 3 runs (24 atoms, 20 bands): from 31 s to 45 s (both of those: 448 irreducible k-points) on 4 vCPUs (Intel Xeon), summing to 1.9 min.", "BoltzTraP2, band interpolation and search for valleys (24 atoms, 20 bands, 95 irreducible k-points): 2 s on 4 vCPUs (Intel Xeon).", "Together these used 92 vCPU-hours."]}}